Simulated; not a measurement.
{"material": "P6/mmm TiB₂(0001) on Cmcm TiSi₂(010)", "family": "joints between two conductors", "design": {"substrate": "TiSi2 Cmcm", "film": "TiB2", "fit": 1}, "method": "One abrupt interface between two stoichiometric slabs in vacuum, at 0 K, with the film strained to the substrate. Indices are on the axes of each space group's standard setting. Each crystal was relaxed beforehand in r²SCAN+rVV10 in VASP. The learned potential PET-MAD ranked its faces and endings, and with D3 chose the arrangement, and but for magnetic metals and some other magnets set the film's thinning and inner displacements and each slab's far face, which DFT holds as they are. r²SCAN+rVV10 in our DFT code (PAW, 480 eV, dipole correction) relaxed up to 6 Å on each side of the interface, and the same atoms of each slab alone, for up to three pairs of endings. The values are those of the pair with the highest work of separation less the cost of its two cuts, which is the potential's less what the bare slabs gain in DFT.", "check_against_measurements": {"summary": "The works were compared with published values for 30 pairs. The 6 pairs of solid elements, whose values rest on estimated surface energies, were 0.27 J/m² off (root mean square), but the 24 of a metal on a carbide, nitride or boride, mostly measured as liquid drops and then raised by 28% (the median by which the solid metals' calculated surface energies exceed their liquids' measured surface tensions), were 1.3 J/m² too high on average, and their differences hardly beat predicting none (1.15 against 1.26 J/m²). The work functions of 41 faces, nearly all of elements, were 0.31 eV off, and 0.11 eV too low on average. Works between other compounds, and the distance, are unchecked. About a fifth of the library was added after this comparison: most of its magnets, ordered alloys and semimetals, every crystal of over 24 atoms, and those with Pr, Nd or a noble gas.", "properties": {"work of separation": {"bar": "missed, with an error in a change of 1.18 J/m², against a bar of 0.45 and 1.44 for predicting no change", "least_change_taken_as_resolved": "1.45 J/m²"}, "contact potential": {"bar": "missed, with an error in a change of 0.41 eV, against a bar of 0.30 and 0.82 for predicting no change", "least_change_taken_as_resolved": "0.45 eV"}}}, "warnings": ["Nothing tests whether the two crystals would react, or whether this interface could be grown. Other faces, endings or oxygen contents can give very different values."], "substrate": {"formula": "TiSi2", "space_group": "Cmcm", "lattice_lengths_A": [3.522, 13.501, 3.563], "face": "(010)", "cells_in_the_ending": 1, "outer_planes_before_relaxing": "Si₂, Ti at 2.0 Å, Si at 2.6 Å", "bare_work_function_eV": 5.29}, "film": {"formula": "TiB2", "space_group": "P6/mmm", "lattice_lengths_A": [3.026, 3.026, 3.219], "face": "(0001)", "cells_in_the_ending": 1, "outer_planes_before_relaxing": "Ti, B₂ at 1.6 Å", "note": "The lattice lengths are the unstrained crystal's, and the bare levels the strained film's.", "bare_work_function_eV": 4.92}, "fit": "5 cells of TiB₂(0001) on 3 of TiSi₂(010), with [1-100] along [10-1], in 37.7 Å² and 96 atoms; the film is strained by −0.6% and −4.5% in the plane and +0.8% along its normal", "values": {"work_of_separation_J_per_m2": 5.44, "shortest_distance_across_A": 2.55, "contact_potential_eV": -0.37}, "standard_errors": {}, "definitions": {"work_of_separation_J_per_m2": "The energy to part the interface into two relaxed slabs, with the film still strained.", "shortest_distance_across_A": "The shortest distance between an atom of the substrate and one of the film.", "contact_potential_eV": "The film's work function less the substrate's, on the bare faces that join."}, "search": ["the learned potential PET-MAD, with D3's dispersion, relaxed 48 placings of 6 pairs of endings, and has a work of separation of 5.86 J/m² for this one", "TiSi₂ ends, before relaxing and in one cell of its face, in Si₂, Ti at 2.0 Å, Si at 2.6 Å", "TiB₂ ends, before relaxing and in one cell of its face, in Ti, B₂ at 1.6 Å"], "other_endings": ["in the same DFT with TiSi₂ ending in Si, Ti at 0.6 Å, Si₂ at 2.6 Å, which ranks 0.43 J/m² behind: contact potential +0.67 eV and work of separation 4.89 J/m² (its joined cell's furthest atom, of Si, moved 0.19 Å)", "in the same DFT with TiSi₂ ending in Ti, Si at 0.6 Å, Si at 2.2 Å, Ti at 2.8 Å, which ranks 1.29 J/m² behind: contact potential +1.04 eV and work of separation 4.15 J/m² (its joined cell's furthest atom, of Si, moved 0.34 Å)"], "bonding": "shortest distance across 2.55 Å (Ti–Si, the film's atom first); contacts within 1.17 times their covalent radii and 0.7 Å of both atoms' shortest: Ti–Si 42.5 per nm² at 2.55–2.91 Å", "structure": {"cell_A": [[3.522, 3.563, 0.0], [-7.045, 3.563, 0.0], [0.0, 0.0, 38.4]], "symbols": "Ti Si Si Ti Si Si Ti Si Si Ti Si Si Ti Si Si Ti Si Si Ti Si Si Ti Si Si Ti Si Si Ti Si Si Ti Si Si Ti Si Si B B Ti B B Ti B B Ti B B Ti B B Ti B B Ti B B Ti B B Ti B B Ti B B Ti B B Ti B B Ti B B Ti B B Ti B B Ti B B Ti B B Ti B B Ti B B Ti B B Ti", "substrate_atoms": 36, "positions_from_the_learned_potential_A": [[-3.53, 4.45, 6.9], [-1.76, 6.24, 7.08], [-1.76, 4.45, 8.81], [-3.52, 6.23, 9.48], [-3.52, 4.45, 11.43], [-1.76, 6.24, 11.44], [-1.76, 4.45, 13.42], [-3.52, 6.24, 13.98], [0.0, 4.45, 15.58], [-1.75, 6.22, 16.16], [-1.83, 4.5, 18.19], [-3.52, 6.24, 18.09], [-0.0, 0.89, 6.9], [1.76, 2.67, 7.08], [-5.28, 4.45, 8.81], [0.0, 2.67, 9.48], [-0.0, 0.89, 11.43], [1.76, 2.67, 11.44], [-5.28, 4.45, 13.42], [-0.01, 2.68, 14.0], [-3.52, 4.46, 15.56], [1.76, 2.69, 16.16], [-5.28, 4.46, 18.08], [0.06, 2.61, 18.19], [-0.0, 4.45, 6.9], [-1.76, 2.67, 7.08], [1.76, 4.45, 8.81], [-3.52, 2.67, 9.48], [-0.0, 4.45, 11.43], [-1.76, 2.67, 11.44], [1.76, 4.45, 13.42], [-3.52, 2.67, 13.99], [0.01, 0.89, 15.56], [-1.76, 2.67, 16.28], [1.84, 4.41, 18.19], [-3.57, 2.74, 18.19], [-1.3, 1.01, 31.5], [-2.94, 1.5, 31.5], [1.05, 3.39, 29.97], [-1.3, 1.02, 28.32], [-2.94, 1.5, 28.32], [1.05, 3.4, 26.71], [-1.3, 1.02, 25.09], [-2.93, 1.5, 25.09], [1.06, 3.39, 23.48], [-1.29, 1.02, 21.89], [-2.93, 1.5, 21.88], [1.05, 3.4, 20.38], [-3.41, 3.15, 31.5], [-5.05, 3.64, 31.5], [-1.06, 5.53, 29.97], [-3.41, 3.15, 28.32], [-5.05, 3.64, 28.32], [-1.06, 5.53, 26.71], [-3.41, 3.16, 25.09], [-5.05, 3.64, 25.09], [-1.06, 5.54, 23.48], [-3.41, 3.16, 21.88], [-5.05, 3.64, 21.85], [-1.06, 5.53, 20.38], [-0.59, 3.86, 31.5], [-2.23, 4.35, 31.5], [-1.76, 2.68, 29.97], [-0.59, 3.87, 28.32], [-2.23, 4.35, 28.32], [-1.76, 2.68, 26.71], [-0.59, 3.87, 25.09], [-2.23, 4.35, 25.09], [-1.76, 2.68, 23.49], [-0.6, 3.86, 21.88], [-2.24, 4.34, 21.89], [-1.76, 2.68, 20.21], [1.52, 1.73, 31.5], [-0.12, 2.21, 31.5], [0.35, 0.54, 29.97], [1.52, 1.73, 28.32], [-0.12, 2.21, 28.32], [0.35, 0.55, 26.71], [1.52, 1.73, 25.09], [-0.12, 2.21, 25.09], [0.35, 0.54, 23.47], [1.52, 1.72, 21.85], [-0.12, 2.21, 21.88], [0.29, 0.61, 20.2], [-2.71, 6.0, 31.5], [2.7, 2.92, 31.5], [-3.88, 4.82, 29.97], [-2.71, 6.0, 28.32], [2.7, 2.92, 28.32], [-3.88, 4.82, 26.71], [-2.7, 6.01, 25.09], [2.7, 2.93, 25.09], [-3.88, 4.82, 23.47], [-2.71, 6.01, 21.85], [2.71, 2.92, 21.85], [-3.82, 4.76, 20.2]], "relaxed_positions_A": [[-3.53, 4.45, 6.9], [-1.76, 6.24, 7.08], [-1.76, 4.45, 8.81], [-3.52, 6.23, 9.48], [-3.52, 4.45, 11.43], [-1.76, 6.24, 11.44], [-1.76, 4.45, 13.42], [-3.52, 6.24, 13.97], [0.0, 4.45, 15.6], [-1.76, 6.23, 16.13], [-1.8, 4.5, 18.21], [-3.52, 6.24, 18.11], [-0.0, 0.89, 6.9], [1.76, 2.67, 7.08], [-5.28, 4.45, 8.81], [0.0, 2.67, 9.48], [0.0, 0.89, 11.43], [1.76, 2.67, 11.44], [-5.28, 4.45, 13.42], [-0.0, 2.68, 13.99], [-3.53, 4.46, 15.56], [1.76, 2.68, 16.12], [-5.28, 4.46, 18.1], [0.04, 2.63, 18.21], [-0.0, 4.45, 6.9], [-1.76, 2.67, 7.08], [1.76, 4.45, 8.81], [-3.52, 2.67, 9.48], [0.0, 4.45, 11.43], [-1.76, 2.67, 11.44], [1.76, 4.45, 13.42], [-3.52, 2.67, 13.99], [0.01, 0.89, 15.56], [-1.76, 2.67, 16.25], [1.8, 4.42, 18.2], [-3.56, 2.72, 18.21], [-1.3, 1.01, 31.6], [-2.94, 1.49, 31.6], [1.05, 3.39, 30.06], [-1.3, 1.01, 28.42], [-2.94, 1.5, 28.42], [1.05, 3.39, 26.8], [-1.3, 1.01, 25.18], [-2.94, 1.5, 25.18], [1.06, 3.39, 23.56], [-1.29, 1.01, 21.94], [-2.93, 1.5, 21.94], [1.04, 3.41, 20.42], [-3.41, 3.15, 31.6], [-5.05, 3.63, 31.6], [-1.06, 5.53, 30.06], [-3.41, 3.15, 28.42], [-5.05, 3.63, 28.42], [-1.06, 5.53, 26.8], [-3.41, 3.15, 25.18], [-5.05, 3.63, 25.18], [-1.06, 5.54, 23.56], [-3.41, 3.15, 21.94], [-5.05, 3.64, 21.91], [-1.05, 5.52, 20.42], [-0.59, 3.86, 31.6], [-2.23, 4.34, 31.6], [-1.77, 2.68, 30.06], [-0.59, 3.86, 28.42], [-2.23, 4.35, 28.42], [-1.76, 2.68, 26.8], [-0.59, 3.86, 25.18], [-2.23, 4.35, 25.18], [-1.76, 2.68, 23.56], [-0.6, 3.86, 21.94], [-2.24, 4.35, 21.94], [-1.76, 2.68, 20.3], [1.52, 1.72, 31.6], [-0.12, 2.21, 31.6], [0.35, 0.54, 30.06], [1.52, 1.72, 28.42], [-0.12, 2.21, 28.42], [0.35, 0.54, 26.8], [1.52, 1.73, 25.18], [-0.12, 2.21, 25.18], [0.35, 0.54, 23.55], [1.52, 1.72, 21.91], [-0.12, 2.21, 21.94], [0.3, 0.6, 20.26], [-2.71, 6.0, 31.6], [2.7, 2.92, 31.6], [-3.88, 4.82, 30.06], [-2.71, 6.0, 28.42], [2.7, 2.92, 28.42], [-3.88, 4.82, 26.8], [-2.71, 6.0, 25.18], [2.7, 2.92, 25.18], [-3.88, 4.82, 23.55], [-2.71, 6.0, 21.91], [2.7, 2.92, 21.91], [-3.83, 4.76, 20.26]], "largest_force_eV_per_A": 0.017}, "run_times": ["structure search with the learned potential PET-MAD and D3 (96 atoms): 128 s on 16 vCPUs (Intel Xeon).", "r²SCAN+rVV10 relaxation of a slab in our DFT code, 7 runs (36 to 96 atoms): 35 to 315 s each on 16 vCPUs (AMD EPYC, Intel Xeon).", "r²SCAN+rVV10 single point of a slab in our DFT code, 7 runs (36 to 96 atoms): 20 to 126 s each on 16 vCPUs (AMD EPYC, Intel Xeon)."]}